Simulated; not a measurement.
{"formula": "Rb3KTh2Te6", "space_group": "C2/m", "property": "orbital make-up of the electronic states", "method": {"name": "r²SCAN+rVV10, with Löwdin's projections of the states", "program": "our DFT code", "known_error": "In our tests on 61 crystals, our DFT code and VASP agreed within 0.05 eV on a centre and 1 point on a share nine times in ten, but another choice of orbitals often changes a share by 10 to 60% of itself, and typically moves a centre by 0.1 eV, or by 0.3 for an early metal's d and 0.7 for a metal's p."}, "notes": ["Our DFT code projects the states on free atoms' orbitals, made orthogonal by Löwdin's method, and our own script averages over energy, so counts and shares are approximate.", "A shell's centre is the mean energy of the middle 80% of its filled states, over all its element's atoms, and its marks are the means around their 10% and 90% points. Its count includes its share of the bonds, so a formally empty shell has one too.", "Energies are from the valence-band top, and states are counted down to −12 eV, or −17 for Rb 4p, K 3p, Th 6d, Te 5s and Te 5p. A shell may have gaps between its marks, so its centre is a mean and needn't be a level. Weight in a distant band can pull a mark far out, and the centre too.", "The shares of the highest filled and the lowest empty state are means over any states that are degenerate with them. Those within 0.3 eV can differ, since a flatter band nearby can outweigh that state.", "In reality the 5f states of Th are much changed by spin–orbit coupling and by correlation, which are left out, so their figures are only a rough guide.", "The rest of the states lies in shells that aren't named, such as most elements' outer s, or in no orbital, as between the atoms. Most metals' empty p shells aren't projected on, so their neighbours' counts and shares take in part of that weight.", "The d shell of Th is wide enough to take in part of the neighbours' states, so its weight in the filled states can be too high.", "The f shell of Th is empty in the free atom, so its count is mixed in from other states, and its weight in the filled states depends much on the projection.", "r²SCAN puts the empty f levels of Th too low, so their share of the lowest empty states can be too high.", "These states are calculated without spin–orbit coupling, which would split Rb 4p, Te 5p, Th 5f and Th 6d.", "The remaining notes are on the crystal's structure and ground state.", "The gap in r²SCAN+rVV10 is typically 20 to 30% too narrow, by our tests.", "With spin–orbit coupling a gap in r²SCAN+rVV10 is usually too narrow, so it needn't be nearer the real one than the gap without."], "values": {"filled_shells": {"Rb 4p": {"electrons_per_atom": 6.0, "centre_eV": -10.99, "lower_mark_eV": -11.3, "upper_mark_eV": -10.4}, "K 3p": {"electrons_per_atom": 6.0, "centre_eV": -13.11, "lower_mark_eV": -13.2, "upper_mark_eV": -13.0}, "Th 6d": {"electrons_per_atom": 2.4, "centre_eV": null, "lower_mark_eV": null, "upper_mark_eV": -0.9}, "Th 5f": {"electrons_per_atom": 0.6, "centre_eV": -0.96, "lower_mark_eV": -3.1, "upper_mark_eV": -0.4}, "Te 5s": {"electrons_per_atom": 1.7, "centre_eV": -9.79, "lower_mark_eV": -10.6, "upper_mark_eV": -9.1}, "Te 5p": {"electrons_per_atom": 4.8, "centre_eV": -1.38, "lower_mark_eV": -2.6, "upper_mark_eV": -0.4}}, "shares_within_0.3_eV_of_the_valence_band_top_percent": {"Te 5p": 86, "Th 6d": 7, "Th 5f": 5, "the rest": 2}, "shares_within_0.3_eV_of_the_conduction_band_bottom_percent": {"Th 6d": 68, "Th 5f": 9, "Te 5p": 8, "Te 5s": 1, "the rest": 14}, "shares_of_the_highest_filled_state_percent": {"Te 5p": 84, "Th 6d": 10, "Th 5f": 5, "the rest": 1}, "shares_of_the_lowest_empty_state_percent": {"Th 6d": 72, "Te 5p": 6, "Th 5f": 3, "the rest": 18}}, "structure": {"cell": {"a": 21.588, "b": 4.674, "c": 10.139, "beta": 106.63}, "sites": [["Rb", "2a", 0, 0, 0], ["Rb", "4i", 0.345, 0, 0.6682], ["K", "2c", 0, 0, 0.5], ["Th", "4i", 0.3358, 0, 0.171], ["Te", "4i", 0.173, 0, 0.6272], ["Te", "4i", 0.1783, 0, 0.0551], ["Te", "4i", 0.4793, 0, 0.2434]], "relaxed_in": "r²SCAN+rVV10", "starting_structure": "a calculated one from the Alexandria database"}, "ground_state": {"method": "r²SCAN+rVV10", "program": "our DFT code", "energy_above_hull_meV_per_atom": 26, "magnetic_order": "none"}, "notes_on_the_results": {"notes": ["Part of Th 6d lies far down, among the s bands, which pull its lower mark down to −8.7 eV, and can pull its centre too, which comes out at −2.49 eV, so neither is given as a value.", "The highest energy at which Rb 4p holds most of the states is −10.42 eV, with no empty range between that and the next filled states. The highest energy at which K 3p holds most of the states is −13.02 eV, and the next band begins 1.65 eV above that."]}, "run_times": {"this_property": ["Our DFT code, r²SCAN+rVV10 single point with density of states (12 atoms, 108 k-points, 864-point k-mesh for the density of states): 3.0 min on 16 vCPUs (Intel Xeon)."]}}